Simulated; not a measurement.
{"formula": "Sr2GdOsO6", "space_group": "P2_1/c", "property": "Mössbauer parameters", "of": {"nucleus": "189Os"}, "method": {"name": "r²SCAN", "program": "dft", "known_error": "These runs use the DFT code's usual PAW data, as the ground state did."}, "notes": ["The parameters are for atoms at rest. Velocities are for the γ ray of 36.2 keV. The coupling is eQVzz, for the ground level's tabulated quadrupole moment Q of +860 mb (Stone, IAEA, INDC(NDS)-0833, 2021).", "The hyperfine field rests on the calculated magnetic order, leaves out its orbital and dipolar parts, which can be as large, and isn't given as a value. It has hardly been tested at this nucleus, and may be several times off.", "The isomer shift is against a source of ¹⁸⁹Ir, from the density at the nucleus by a straight line that is fitted to the measured shifts of 5 sites. So few sites, none of them in an alloy, make the known error itself unsure, and three of them are complex ions, which we calculated in salts of our own choice. We haven't compared this nucleus's calculated couplings with measured ones.", "Spin–orbit coupling is left out, which can move the gradients at and beside Gd and Os. In our tests it moved some heavy elements' by next to nothing, and Bi's in Bi₂Se₃ by over half.", "The gradients are those of the magnetic state, whose order, uneven filling of the orbitals or slight distortion can give a site a gradient or an asymmetry that the structure's symmetry forbids.", "The gradient at Os depends on how its open d shell is filled, which spin–orbit coupling, left out here, can change. In our tests on four salts of Fe with nearly degenerate d orbitals, the splittings were mostly 1.6 to 3 times too large.", "A range runs over a site's atoms, which the magnetic state makes differ.", "The remaining notes are on the crystal's structure and ground state.", "The magnetic orders were compared without spin–orbit coupling, which is strong on Os, and can change which is lowest.", "r²SCAN can choose the wrong magnetic order, or give one to a crystal that really has none."], "caution": "The crystal's structure or ground state is in some doubt; see the notes after the results.", "values": {"sites": {"Os": {"isomer_shift_mm_per_s": -0.1, "quadrupole_coupling_mm_per_s": {"from": 1.05, "to": 1.09}, "Vzz_1e21_V_per_m2": {"from": 1.48, "to": 1.53}, "asymmetry": {"from": 0.62, "to": 0.67}, "contact_hyperfine_field_T": null}}}, "structure": {"cell": {"a": 5.806, "b": 5.879, "c": 10.048, "beta": 124.88}, "sites": [["Sr", "4e", 0.26, 0.0386, 0.7506], ["Gd", "2a", 0, 0, 0], ["Os", "2d", 0.5, 0, 0.5], ["O", "4e", 0.1893, 0.0226, 0.2687], ["O", "4e", 0.2709, 0.6952, 0.0408], ["O", "4e", 0.3523, 0.229, 0.0437]], "relaxed_in": "r²SCAN", "starting_structure": "a calculated one from the Open Quantum Materials Database"}, "ground_state": {"method": "r²SCAN", "program": "dft", "energy_above_hull_meV_per_atom": 0, "magnetic_order": "antiferromagnetic", "kind_of_order_is_decided_in_this_method": false}, "notes_on_the_results": {"notes": ["At Os the calculation gives a contact hyperfine field of size 104.6 T.", "By Löwdin's projections in the DFT code, Os's d orbitals hold 5.69 electrons, and dxy + dx²−y² − (dxz + dyz)/2 − dz² is 0.00, with z along the axis of Vzz. These counts move charge from anions to cations, so they compare only between sites with like neighbours, and to about 0.03 electron. A positive imbalance makes Vzz more positive, but uneven p orbitals, which aren't counted, often outweigh it.", "The remaining notes are on the crystal's structure and ground state.", "Without a U, the gap in r²SCAN of a compound with moments on an open d shell can be several times too narrow."]}, "run_times": {"this_property": ["r²SCAN single point with electric field gradients (40 atoms, 80 k-points, spin-polarised): 2.2 min on 16 vCPUs (Intel Xeon).", "r²SCAN single point (40 atoms, 80 k-points, spin-polarised): 3.3 min on 16 vCPUs (Intel Xeon).", "Together these used 89 vCPU-minutes."]}}